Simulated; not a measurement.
{"formula": "Rb2Re3S6", "space_group": "C2/c", "property": "band gap", "method": {"name": "HSE06, without phonons or spin–orbit coupling, but for the values that name the coupling", "program": "dft", "known_error": "In our tests on 150 semiconductors to which it gave 1 to 4 eV, HSE06 missed the measured gap by 0.3 eV on average, and was up to about 1 eV too narrow in ionic ones."}, "notes": ["The change that spin–orbit coupling makes to the gap is from HSE06 made self-consistent with it.", "In our tests on 16 gaps under 4 eV, HSE06 with the coupling was 0.2 eV narrower than measured on average, and it can be 1 eV narrower in an ionic crystal.", "Coordinates of k are in the reciprocal axes of the conventional cell."], "structure": {"cell": {"a": 17.035, "b": 9.877, "c": 12.045, "beta": 91.45}, "sites": [["Rb", "4e", 0, 0.1264, 0.25], ["Rb", "4e", 0, 0.7183, 0.25], ["Rb", "8f", 0.1132, 0.2441, 0.0181], ["Re", "8f", 0.1578, 0.3453, 0.4786], ["Re", "8f", 0.2099, 0.1108, 0.4122], ["Re", "8f", 0.2096, 0.1693, 0.6253], ["S", "8f", 0.0318, 0.4664, 0.4296], ["S", "8f", 0.0892, 0.1339, 0.5159], ["S", "8f", 0.1516, 0.0711, 0.7943], ["S", "8f", 0.1663, 0.2868, 0.2854], ["S", "8f", 0.1657, 0.3946, 0.6734], ["S", "8f", 0.2394, 0.4608, 0.9436]], "relaxed_in": "r²SCAN", "starting_structure": "a calculated one from the Materials Project"}, "values": {"band_gap_eV": 2.22, "gap_type": "direct", "valence_top_at": "zone-boundary point k = (1, 0, 0)", "conduction_bottom_at": "zone-boundary point k = (1, 0, 0)", "least_direct_gap_eV": 2.22, "band_gap_with_spin_orbit_eV": 2.16, "least_direct_gap_with_spin_orbit_eV": 2.16}, "ground_state": {"method": "r²SCAN", "program": "dft", "energy_above_hull_meV_per_atom": 0, "band_gap_eV": 1.63, "band_gap_with_spin_orbit_eV": 1.59, "magnetic_order": "none"}, "run_times": {"this_property": ["HSE06 single point with band energies, 2 runs (44 atoms): 27 s (6 k-points, bands at 1 k-point) and 31 s (9 k-points, bands at 5 k-points) on 32 vCPUs (AMD EPYC).", "HSE06+SOC single point with band energies (44 atoms, 6 k-points, bands at 1 k-point): 3.5 min on 32 vCPUs (AMD EPYC).", "Together these used 2.4 vCPU-hours."]}}